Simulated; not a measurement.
{"formula": "Rb2BaNpS4", "space_group": "P2/m", "property": "electric field gradients and quadrupole couplings", "method": {"name": "r²SCAN+rVV10", "program": "dft", "known_error": "In our tests on 74 crystals, none a known magnet or with a U, 83 quadrupole couplings lay typically 10% from the measured ones, but small ones can be far off, and in four salts with nearly degenerate d orbitals Fe's Mössbauer splittings were mostly 1.6 to 3 times too large."}, "notes": ["The gradients are for atoms at rest. Vzz is the tensor's principal value of largest size. A coupling is the size of eQVzz/h, for the isotope's tabulated quadrupole moment Q (Stone, IAEA, INDC(NDS)-0833, 2021). A site's number counts its element's sites in the structure's order.", "Spin–orbit coupling is left out, which can move the gradients at and beside Np. In our tests it moved some heavy elements' by next to nothing, and Bi's in Bi₂Se₃ by over half.", "The gradients are those of the magnetic state, whose order, uneven filling of the orbitals or slight distortion can give a site a gradient or an asymmetry that the structure's symmetry forbids. Where it makes a site's atoms differ, the largest is given. An NQR line leaves out the hyperfine field of that order, which would split it.", "The remaining notes are on the crystal's structure and ground state.", "A partly filled 5f shell has several states in r²SCAN, and a calculation can end in one that is up to 0.1 eV per atom above the lowest, with another gap and another ranking of the magnetic orders.", "The ground state's moments on neptunium are the spins alone, without the orbital moments that spin–orbit coupling brings. The real moments on neptunium, and their order, may be quite different, or they may vanish.", "r²SCAN puts the filled 5f levels of neptunium too high and the empty ones too low, so the real gap may be much wider than r²SCAN's.", "r²SCAN+rVV10 can choose the wrong magnetic order, or give one to a crystal that really has none."], "caution": "Some of these results are doubtful; see the notes after them.", "values": {"sites": {"Rb1": {"Vzz_1e21_V_per_m2": -3.77, "asymmetry": 0.32, "Vzz_axis": "at 38° to its shortest bond (to S)", "isotope": "87Rb", "quadrupole_coupling_size_MHz": 12.2, "highest_NQR_line_MHz": 6.19}, "Rb2": {"Vzz_1e21_V_per_m2": -6.05, "asymmetry": 0.58, "Vzz_axis": "at 48° to its shortest bond (to S)", "isotope": "87Rb", "quadrupole_coupling_size_MHz": 19.5, "highest_NQR_line_MHz": 10.3}, "Ba": {"Vzz_1e21_V_per_m2": -10.4, "asymmetry": 0.98, "isotope": "137Ba", "quadrupole_coupling_size_MHz": 59.4, "highest_NQR_line_MHz": 34.1}, "Np": {"Vzz_1e21_V_per_m2": null}, "S1": {"Vzz_1e21_V_per_m2": 2.43, "asymmetry": 0.25, "isotope": "33S", "quadrupole_coupling_size_MHz": 4.07, "highest_NQR_line_MHz": 2.06}, "S2": {"Vzz_1e21_V_per_m2": -3.29, "asymmetry": 0.11, "isotope": "33S", "quadrupole_coupling_size_MHz": 5.52, "highest_NQR_line_MHz": 2.77}}}, "structure": {"cell": {"a": 7.663, "b": 4.262, "c": 7.925, "beta": 107.99}, "sites": [["Rb", "1a", 0, 0, 0], ["Rb", "1e", 0.5, 0.5, 0], ["Ba", "1f", 0, 0.5, 0.5], ["Np", "1g", 0.5, 0, 0.5], ["S", "2m", 0.2771, 0, 0.7009], ["S", "2n", 0.2954, 0.5, 0.3055]], "relaxed_in": "r²SCAN+rVV10", "starting_structure": "a calculated one from the Alexandria database"}, "ground_state": {"method": "r²SCAN+rVV10", "program": "dft", "energy_above_hull_meV_per_atom": 37, "magnetic_order": "ferromagnetic", "kind_of_order_is_decided_in_this_method": false}, "notes_on_the_results": {"notes": ["In 10²¹ V/m², Vzz comes out as −21.1 (asymmetry 0.75) at Np. That isn't given as a value, since the f shell may be partly filled, and this calculation can't be relied on for which of its orbitals are filled.", "Where the asymmetry is near 1, Vzz's sign and axis say little.", "The remaining notes are on the crystal's structure and ground state.", "The magnetic order is undecided, since the lowest states are too close to rank with confidence."]}, "run_times": {"this_property": ["r²SCAN+rVV10 single point with electric field gradients (8 atoms, 160 k-points, spin-polarised): 31 s on 16 vCPUs (Intel Xeon)."]}}